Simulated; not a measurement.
{"material": "amorphous SiO₂/largely crystalline HfO₂ with an oxide layer of 75% Mo and 25% Ge", "family": "dipole layers between amorphous silica and largely crystalline hafnia", "design": {"dopant": "Ge", "codopant": "Mo", "share": 75}, "added_cations_1e14_per_cm2": {"Ge": 1.81, "Mo": 5.44}, "method": "Learned potentials made this structure. NEP89 quenched the two films, and PET-MAD relaxed them, and then, with every mass set to 25 u, melted the middle of the stack at 5000 K, held it at 3200 K for 4.5 ps, cooled it to 1400 K in 9 ps and then to 100 K, and relaxed it. r²SCAN at 500 eV (PAW, Γ point, dipole correction) then relaxed it for up to 12 steps, towards 0.12 eV/Å. Atoms tagged 0 stayed where the potentials put them, and those tagged 2 moved as one body. The undoped stacks' and crystalline oxides' values were calculated beforehand in the DFT code, with the same PAW files. A threshold shift is the vacuum step of a blank, which is the same stack with a layer of HfO₂, less this stack's.", "check_against_measurements": "This method missed its check: for six elements, differences between mean shifts were 0.32 V off, where 0.25 was allowed and predicting no change gives 0.44. That supports a large change's direction, and not its size. The other quantities are unchecked. No measured shift was compared for Ge. No measured shift was compared for Mo.", "limits": "There is no silicon channel, gate metal or fixed charge, and the layer was put at the interface by hand. The potentials have no explicit long-range electrostatics. PET-MAD's energies favour large dipoles more than r²SCAN's do, so it probably exaggerates differences between layers. The slab's free faces can set its gap. The melt's height is fixed by an assumed volume for each oxide, which the added thickness mostly repeats.", "note": "This is one small glass. Its step scatters from glass to glass by 0.6 to 1.2 V, depending on the layer, so only the mean of many is a prediction. A state's shares are as the DFT code divides it among the atoms, and another division would give other shares.", "zero_of_the_shifts": "The blank only adds HfO₂ to HfO₂, which should shift nothing, yet its vacuum step lies 0.26 ± 0.05 V from that of the stack with no layer, for an unknown cause. So the zero of these shifts is unsure by about that much, and those from the blank were mostly more negative than the measured ones. This layer's mean shift is negative from the blank and positive from the stack with no layer, so the calculation doesn't show which way it moves a threshold.", "threshold_shift_of_all_cells_V": {"mean": -0.179, "standard_error": 0.084, "cells": 123, "mean_from_the_stack_with_no_layer": 0.086}, "r2SCAN": {"vacuum_step_hafnia_less_silica_eV": -0.197, "slab_gap_eV": 1.46, "highest_filled_state_shares": {"Si": 0.0, "O": 0.95, "Hf": 0.04, "Ge": 0.0, "Mo": 0.01}, "lowest_empty_state_shares": {"Si": 0.01, "O": 0.42, "Hf": 0.01, "Ge": 0.0, "Mo": 0.57}, "threshold_shift_V": -0.963, "largest_force_left_eV_per_angstrom": 0.118, "dopants": {"Ge": {"effective_coordination_number": 3.99, "oxygen_bond_angstrom": 1.748, "share_of_its_oxygens_on_Si": 0.38, "share_of_its_oxygens_on_Hf": 0.5}, "Mo": {"effective_coordination_number": 3.99, "oxygen_bond_angstrom": 1.779, "share_of_its_oxygens_on_Si": 0.12, "share_of_its_oxygens_on_Hf": 0.64}}, "Si_O_Si_bridges": 43, "oxygens_on_one_Si": 10, "O_O_bonds": 0}, "structure_from_the_learned_potentials": {"cell_angstrom": [10.5, 10.5, 31.0], "elements": "Si Si O O Si O Si O Si Si O O O O O O Si O O Si O O Si O O O O O Si O O O O Si O O Si Si O O Si O Si Si O O Si Si O O O O O O Si O O O O O O O Si O O Si O Si Si O O Si O O O O O O Hf O Hf O O O Hf O O O O O O O Hf O O Hf O O O Hf O Hf Hf Hf Hf O Hf O Hf Hf O Hf O O O O O Hf O O Hf Hf O O Hf Hf O O O O O O O O O Hf Hf O O O Hf O Hf Hf Ge Mo O Mo O O O O O O O O Mo O O O O Mo O O O Ge O O O Mo O O O Mo", "tags": "010100001110000111011110010011111110011000011100010101100011100111101110222111122111211111221222111121221221211221212112212121111211122211211112111111111111111111111111111111", "positions_angstrom": [[4.026, 0.804, 6.277], [8.681, 4.831, 10.491], [7.85, 9.579, 5.431], [7.995, 6.21, 9.99], [6.425, 9.243, 6.189], [7.815, 1.216, 8.645], [9.622, 6.257, 6.106], [5.628, 2.714, 8.924], [4.9, 7.967, 11.096], [2.83, 2.467, 10.894], [1.576, 5.614, 11.98], [0.784, 2.546, 5.586], [5.471, 4.987, 5.638], [0.204, 5.222, 5.406], [9.85, 6.064, 7.725], [5.795, 7.688, 9.781], [7.04, 2.289, 9.593], [1.869, 9.732, 9.412], [6.724, 6.075, 7.698], [6.548, 6.345, 9.28], [10.201, 4.719, 9.936], [3.631, 3.754, 10.366], [1.491, 4.224, 12.771], [9.876, 7.841, 5.759], [8.093, 5.905, 5.597], [4.52, 9.54, 11.169], [2.8, 4.302, 5.526], [1.184, 4.244, 7.599], [5.77, 7.565, 14.052], [6.695, 1.755, 11.06], [1.7, 6.115, 9.297], [2.155, 1.829, 9.586], [3.805, 9.948, 13.725], [4.72, 4.021, 9.208], [5.615, 5.168, 9.866], [3.598, 0.368, 7.811], [8.024, 10.09, 8.555], [1.992, 6.644, 10.804], [5.783, 7.649, 12.436], [4.524, 2.376, 6.121], [1.084, 0.961, 5.89], [5.212, 10.276, 5.805], [9.383, 9.387, 6.001], [8.802, 9.541, 11.396], [0.168, 3.995, 13.631], [3.788, 1.48, 11.742], [1.238, 4.073, 5.987], [2.177, 0.593, 8.599], [4.113, 4.438, 7.778], [9.388, 10.103, 14.697], [6.049, 7.687, 5.79], [3.533, 7.089, 11.019], [2.629, 0.649, 5.409], [8.079, 9.322, 9.98], [7.167, 1.339, 12.543], [6.734, 9.429, 7.791], [9.28, 9.691, 7.606], [1.032, 0.646, 7.477], [7.98, 3.572, 9.776], [1.604, 2.955, 11.8], [1.006, 7.907, 11.038], [10.432, 10.447, 5.308], [4.257, 4.004, 6.221], [8.291, 2.327, 13.157], [8.565, 4.872, 12.115], [1.162, 9.489, 10.826], [10.223, 10.198, 10.997], [0.467, 5.274, 8.619], [3.62, 10.426, 12.188], [9.127, 8.277, 12.433], [2.046, 10.141, 11.982], [6.55, 6.152, 6.104], [5.508, 9.843, 24.88], [7.973, 8.424, 23.538], [2.958, 9.967, 24.993], [9.484, 3.026, 17.622], [0.467, 4.99, 16.12], [0.287, 1.291, 22.989], [1.829, 5.545, 17.695], [10.481, 9.995, 25.036], [9.809, 1.42, 24.683], [2.053, 9.283, 18.706], [0.274, 8.208, 23.046], [6.976, 6.488, 21.412], [9.576, 4.758, 24.55], [4.262, 9.177, 19.881], [5.165, 0.039, 17.157], [3.384, 0.953, 20.521], [2.245, 4.538, 19.331], [0.174, 4.834, 22.787], [3.069, 6.624, 24.921], [7.997, 4.572, 23.366], [1.379, 1.264, 20.322], [0.573, 3.083, 24.83], [8.442, 6.45, 25.011], [6.729, 10.028, 23.31], [1.913, 3.263, 21.319], [8.151, 5.782, 17.318], [5.481, 5.003, 22.879], [7.139, 7.36, 16.607], [5.537, 1.368, 23.074], [5.859, 8.234, 20.743], [4.212, 8.306, 24.432], [1.902, 3.079, 23.304], [3.506, 0.105, 18.51], [2.725, 8.334, 23.017], [1.614, 10.03, 23.387], [4.118, 6.914, 20.93], [4.264, 1.12, 24.684], [8.626, 2.359, 19.532], [8.558, 4.211, 15.186], [9.634, 8.099, 24.588], [0.382, 6.51, 24.892], [1.627, 6.296, 21.153], [2.803, 4.872, 23.077], [7.138, 2.422, 20.886], [5.79, 1.81, 25.692], [3.454, 4.948, 20.874], [6.66, 1.546, 15.883], [8.66, 3.03, 25.392], [6.938, 6.398, 23.494], [6.637, 4.539, 20.943], [8.048, 0.94, 23.962], [3.179, 4.37, 16.691], [4.332, 5.007, 24.586], [5.169, 0.242, 15.092], [5.239, 5.088, 19.478], [4.755, 3.426, 21.201], [10.431, 2.729, 20.19], [3.489, 3.084, 24.755], [7.03, 3.123, 18.172], [8.008, 8.737, 20.369], [2.03, 7.094, 16.109], [5.561, 6.836, 24.868], [2.742, 1.216, 23.163], [1.696, 6.534, 23.323], [5.202, 1.491, 21.008], [1.559, 9.88, 21.316], [6.021, 4.363, 25.372], [2.004, 1.418, 18.486], [2.431, 8.255, 20.329], [3.766, 1.833, 15.418], [0.265, 4.678, 20.539], [6.85, 2.877, 24.452], [4.918, 6.471, 18.402], [9.808, 8.579, 14.148], [5.494, 8.29, 22.808], [6.471, 1.508, 17.657], [4.11, 7.296, 14.331], [0.047, 8.028, 19.676], [5.372, 6.378, 16.74], [0.0, 5.356, 18.546], [8.572, 8.651, 17.656], [3.197, 9.503, 16.161], [2.775, 4.199, 13.782], [6.102, 8.887, 15.013], [3.784, 3.596, 15.203], [6.824, 6.576, 14.69], [1.175, 8.544, 14.074], [9.894, 0.358, 19.666], [6.199, 7.658, 18.718], [9.396, 4.581, 16.819], [5.897, 1.095, 13.453], [7.752, 0.633, 18.483], [5.373, 4.038, 14.937], [8.942, 3.877, 13.501], [8.612, 4.41, 20.281], [6.271, 10.211, 21.333], [9.157, 7.465, 15.29], [2.743, 8.26, 15.064], [7.912, 10.425, 12.36], [3.187, 6.858, 18.477], [5.09, 1.63, 18.919], [9.275, 9.126, 19.258]]}, "structure_after_r2SCAN": {"cell_angstrom": [10.5, 10.5, 31.0], "elements": "Si Si O O Si O Si O Si Si O O O O O O Si O O Si O O Si O O O O O Si O O O O Si O O Si Si O O Si O Si Si O O Si Si O O O O O O Si O O O O O O O Si O O Si O Si Si O O Si O O O O O O Hf O Hf O O O Hf O O O O O O O Hf O O Hf O O O Hf O Hf Hf Hf Hf O Hf O Hf Hf O Hf O O O O O Hf O O Hf Hf O O Hf Hf O O O O O O O O O Hf Hf O O O Hf O Hf Hf Ge Mo O Mo O O O O O O O O Mo O O O O Mo O O O Ge O O O Mo O O O Mo", "tags": "010100001110000111011110010011111110011000011100010101100011100111101110222111122111211111221222111121221221211221212112212121111211122211211112111111111111111111111111111111", "positions_angstrom": [[4.026, 0.804, 6.277], [8.684, 4.816, 10.482], [7.85, 9.579, 5.431], [8.008, 6.207, 9.996], [6.425, 9.243, 6.189], [7.815, 1.216, 8.645], [9.622, 6.257, 6.106], [5.628, 2.714, 8.924], [4.914, 7.989, 11.09], [2.844, 2.473, 10.893], [1.594, 5.626, 11.945], [0.784, 2.546, 5.586], [5.471, 4.987, 5.638], [0.204, 5.222, 5.406], [9.85, 6.064, 7.725], [5.816, 7.69, 9.783], [7.051, 2.302, 9.592], [1.856, 9.735, 9.404], [6.724, 6.075, 7.698], [6.563, 6.344, 9.284], [10.213, 4.712, 9.938], [3.627, 3.765, 10.351], [1.509, 4.255, 12.765], [9.876, 7.841, 5.759], [8.093, 5.905, 5.597], [4.517, 9.559, 11.115], [2.8, 4.302, 5.526], [1.184, 4.244, 7.599], [5.815, 7.631, 14.069], [6.758, 1.815, 11.086], [1.696, 6.135, 9.28], [2.159, 1.828, 9.589], [3.854, 9.933, 13.68], [4.728, 4.025, 9.207], [5.622, 5.172, 9.865], [3.598, 0.368, 7.811], [8.024, 10.09, 8.555], [2.008, 6.665, 10.785], [5.783, 7.708, 12.445], [4.524, 2.376, 6.121], [1.084, 0.961, 5.89], [5.212, 10.276, 5.805], [9.383, 9.387, 6.001], [8.797, 9.537, 11.408], [0.175, 4.051, 13.598], [3.824, 1.496, 11.721], [1.238, 4.073, 5.987], [2.177, 0.593, 8.599], [4.113, 4.438, 7.778], [9.525, 10.053, 14.638], [6.049, 7.687, 5.79], [3.55, 7.103, 11.002], [2.629, 0.649, 5.409], [8.087, 9.331, 9.981], [7.192, 1.356, 12.575], [6.734, 9.429, 7.791], [9.28, 9.691, 7.606], [1.032, 0.646, 7.477], [7.991, 3.594, 9.693], [1.641, 2.963, 11.825], [1.028, 7.926, 11.041], [10.432, 10.447, 5.308], [4.257, 4.004, 6.221], [8.338, 2.303, 13.218], [8.537, 4.799, 12.097], [1.166, 9.509, 10.832], [10.22, 10.197, 11.022], [0.467, 5.274, 8.619], [3.644, 10.44, 12.164], [9.112, 8.251, 12.414], [2.059, 10.192, 11.96], [6.55, 6.152, 6.104], [5.522, 9.898, 24.928], [7.988, 8.479, 23.586], [2.972, 10.022, 25.042], [9.512, 3.022, 17.666], [0.585, 4.88, 16.146], [0.299, 1.35, 23.023], [1.897, 5.514, 17.72], [10.495, 10.05, 25.085], [9.824, 1.475, 24.732], [2.148, 9.173, 18.678], [0.288, 8.256, 23.097], [6.999, 6.533, 21.464], [9.59, 4.813, 24.599], [4.265, 9.24, 19.997], [5.077, 0.103, 17.169], [3.392, 1.026, 20.583], [2.276, 4.532, 19.36], [0.184, 4.888, 22.826], [3.083, 6.679, 24.969], [8.012, 4.627, 23.415], [1.384, 1.329, 20.44], [0.587, 3.138, 24.878], [8.456, 6.505, 25.06], [6.743, 10.083, 23.359], [1.909, 3.323, 21.371], [8.252, 5.812, 17.332], [5.509, 5.039, 22.931], [7.213, 7.349, 16.637], [5.551, 1.423, 23.123], [5.873, 8.271, 20.79], [4.227, 8.361, 24.48], [1.916, 3.134, 23.353], [3.488, 0.124, 18.598], [2.739, 8.388, 23.066], [1.628, 10.085, 23.435], [4.134, 6.936, 20.977], [4.278, 1.175, 24.732], [8.636, 2.354, 19.574], [8.632, 4.245, 15.214], [9.649, 8.154, 24.637], [0.396, 6.565, 24.941], [1.636, 6.342, 21.172], [2.817, 4.926, 23.125], [7.167, 2.459, 20.937], [5.804, 1.865, 25.74], [3.478, 4.98, 20.909], [6.634, 1.541, 15.92], [8.674, 3.085, 25.441], [6.953, 6.453, 23.542], [6.679, 4.578, 21.036], [8.062, 0.995, 24.011], [3.298, 4.368, 16.724], [4.346, 5.062, 24.634], [5.135, 0.278, 15.114], [5.306, 5.104, 19.546], [4.772, 3.46, 21.26], [10.445, 2.791, 20.185], [3.503, 3.139, 24.803], [7.054, 3.11, 18.198], [7.992, 8.759, 20.369], [2.091, 7.101, 16.165], [5.575, 6.891, 24.916], [2.757, 1.27, 23.211], [1.71, 6.589, 23.371], [5.226, 1.53, 21.061], [1.578, 9.92, 21.342], [6.035, 4.418, 25.42], [1.925, 1.35, 18.577], [2.458, 8.272, 20.384], [3.729, 1.88, 15.322], [0.259, 4.719, 20.589], [6.864, 2.932, 24.501], [4.995, 6.439, 18.416], [9.894, 8.517, 14.097], [5.502, 8.341, 22.849], [6.462, 1.506, 17.703], [4.183, 7.277, 14.378], [0.018, 8.13, 19.664], [5.494, 6.307, 16.766], [0.039, 5.375, 18.538], [8.568, 8.702, 17.638], [3.159, 9.555, 16.072], [2.777, 4.28, 13.795], [6.099, 8.948, 15.034], [3.817, 3.645, 15.177], [6.911, 6.665, 14.679], [1.262, 8.427, 13.98], [9.838, 0.425, 19.772], [6.194, 7.7, 18.736], [9.493, 4.577, 16.871], [5.911, 1.119, 13.469], [7.73, 0.604, 18.534], [5.408, 4.051, 14.854], [8.953, 3.878, 13.533], [8.634, 4.451, 20.332], [6.307, 10.254, 21.376], [9.283, 7.447, 15.292], [2.781, 8.224, 15.061], [7.906, 10.426, 12.362], [3.273, 6.798, 18.499], [5.1, 1.649, 18.969], [9.237, 9.203, 19.257]]}, "run_times": ["melt and quench of 2 cells with the learned potential PET-MAD, 64 runs (174 atoms): 3,781 to 7,024 s each on 4 vCPUs (AMD EPYC, Intel Xeon).", "r²SCAN relaxation, 128 runs (174 atoms): 132 to 1,080 s each on 16 vCPUs (AMD EPYC, Intel Xeon).", "HSE06 single point, 3 runs (174 atoms): 662 to 1,084 s each on 16 vCPUs (AMD EPYC, Intel Xeon)."]}